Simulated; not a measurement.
{"formula": "Pb4FeSb3O13", "space_group": "R3m", "property": "Bader charges", "method": {"name": "r²SCAN+U (U = 2.5 eV on Fe), with Bader's analysis of the density", "program": "our DFT code", "known_error": "In our tests on over 100 crystals, our DFT code's and VASP's mean charges of an element differed by 0.01 e in the median, and by about 0.3 e at most, in perchlorates, where our DFT code's match a calculation with all the electrons."}, "notes": ["Sites are numbered by element in the order of the structure's list, and are given only where an element's atoms differ by 0.05 e or more.", "A Bader charge is not an oxidation state: in a salt it's usually smaller, and in an alloy it also counts how the atoms share the space.", "Our own script averages the atoms' charges, and gives any maximum of the density on a bond between two like atoms of a non-metal or metalloid to those atoms.", "The values leave out spin–orbit coupling.", "The remaining notes are on the crystal's structure and ground state.", "In our tests on oxides, the gap in r²SCAN with a U missed measured ones by 0.5 eV on average, and was about as often too wide as too narrow.", "With spin–orbit coupling a gap in r²SCAN+U is usually too narrow, so it needn't be nearer the real one than the gap without.", "r²SCAN+U can choose the wrong magnetic order, or give one to a crystal that really has none."], "caution": "The crystal's structure or ground state is in some doubt; see the notes after the results.", "values": {"mean_charges_e": {"Pb": 1.39, "Fe": 1.99, "Sb": 3.09, "O": -1.29}, "charges_of_unlike_sites_e": {"O1": -1.2, "O2": -1.29, "O3": -1.31, "O4": -1.28, "O5": -1.32}, "mean_basin_volumes_Å3": {"Pb": 21.1, "Fe": 7.8, "Sb": 9.0, "O": 13.2}}, "structure": {"cell": {"a": 7.457, "c": 18.097}, "sites": [["Pb", "3a", 0, 0, 0], ["Pb", "9b", 0.1649, 0.8351, 0.8365], ["Fe", "3a", 0, 0, 0.5014], ["Sb", "9b", 0.1662, 0.8338, 0.3359], ["O", "3a", 0, 0, 0.1256], ["O", "9b", 0.132, 0.868, 0.4409], ["O", "9b", 0.132, 0.868, 0.6919], ["O", "9b", 0.1986, 0.8014, 0.2301], ["O", "9b", 0.2027, 0.7973, 0.981]], "relaxed_in": "r²SCAN+U (U = 2.5 eV on Fe)", "starting_structure": "a calculated one from the Alexandria database"}, "ground_state": {"method": "r²SCAN+U", "program": "our DFT code", "energy_above_hull_meV_per_atom": 0, "magnetic_order": "antiferromagnetic"}, "notes_on_the_results": {"notes": ["The remaining notes are on the crystal's structure and ground state.", "The ground state's band edges weren't searched for again with spin–orbit coupling, so its gap with that may be too wide."]}, "run_times": {"this_property": ["Our DFT code, r²SCAN+U single point with Bader charges (42 atoms, 64 k-points, spin-polarised): 59 s on 16 vCPUs (AMD EPYC)."]}}